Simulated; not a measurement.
{"formula": "Ca2ScHfBi4", "space_group": "P2/m", "property": "surface energy and work function", "of": {"face": "(1 0 0)", "terminations": ["Bi, with CaHf at 1.69 Å beneath it as cut", "Bi, with CaSc at 1.73 Å beneath it as cut"]}, "method": {"name": "r²SCAN+rVV10 on a slab", "program": "dft", "known_error": "In our r²SCAN tests, work functions were 0.2 eV too low on average and up to 0.7 (37 faces of 16 crystals), and five elements' mean surface energies within 21% of measurement; compounds' are untested."}, "notes": ["The surface stress is rough: in our test on one face of a metal, it went from 0.8 to 1.9 N/m with the mesh and the thickness.", "The cut parts a slightly buckled plane of atoms, and a face that ends in the whole plane can have very different values.", "The cut breaks 11.9 Ca–Bi (3.20 to 3.21 Å), 3.0 Hf–Bi (2.98 Å) and 3.0 Sc–Bi (3.00 Å) bonds per nm², for the two new faces together.", "The slab's two sides differ, so its energy and stress are their means, and any pair of numbers is in the order of the terminations.", "The slab is bare and stoichiometric. A learned potential (PET-OMat) chose its cut and starting positions, from which r²SCAN+rVV10 relaxed it, with its middle held. A reconstruction may have been missed, and no other thickness was tried.", "The values leave out spin–orbit coupling."], "values": {"mean_surface_energy_J_per_m2": 1.12, "work_function_eV": [4.74, 4.95], "mean_tensile_surface_stress_averaged_over_directions_N_per_m": 0.9, "outer_atoms_move_out_from_slab_middle_A": [{"Bi": 0.11}, {"Bi": 0.12}]}, "structure": {"cell": {"a": 7.441, "b": 4.295, "c": 7.818, "beta": 108.43}, "sites": [["Ca", "1a", 0, 0, 0], ["Ca", "1e", 0.5, 0.5, 0], ["Sc", "1f", 0, 0.5, 0.5], ["Hf", "1g", 0.5, 0, 0.5], ["Bi", "2m", 0.2444, 0, 0.7263], ["Bi", "2n", 0.2601, 0.5, 0.2742]], "relaxed_in": "r²SCAN+rVV10", "starting_structure": "a calculated one from the Alexandria database", "slab": {"atoms": 16, "thickness_A": 14.1, "surface_cell": {"a": 4.29, "b": 7.82, "gamma": 90.0}}}, "ground_state": {"method": "r²SCAN+rVV10", "program": "dft", "energy_above_hull_meV_per_atom": 10, "magnetic_order": "none"}, "notes_on_the_results": {"notes": ["Another cut of this face gives 1.03 J/m², as the mean of its two sides.", "Another cut of this face gives 1.13 J/m²."]}, "run_times": {"this_property": ["The learned potential PET-OMat, first guess at the structure, which DFT may not use (8 atoms): 6 s on 4 vCPUs (AMD EPYC).", "The learned potential PET-OMat, screening and relaxations of candidate slabs, 4 runs (at most 112 atoms): from 37 s (1 face) to 3.5 min (13 faces) on 16 vCPUs, summing to 6.3 min.", "r²SCAN+rVV10 relaxation in a fixed cell, 5 runs (cell with vacuum): from 24 s (16 atoms, 45 k-points, 4 steps) to 2.9 min (32 atoms, 25 k-points, 7 steps) on 16 vCPUs, summing to 5.7 min.", "r²SCAN+rVV10 single point, 9 runs: from 12 s (8 atoms, 1,001 k-points) to 99 s (32 atoms, 56 k-points, cell with vacuum) on 16 vCPUs, summing to 6.1 min.", "Together these used 4.8 vCPU-hours.", "These runs were for 5 cuts of its faces together."]}}